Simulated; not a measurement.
{"material": "amorphous Ge₅Se₇₈S₁₇", "family": "selector and phase-change alloys", "design": {"base": "Se", "second": "S", "second_percent": 17, "third": "Ge", "third_percent": 5, "fourth": null, "fourth_percent": 0}, "nominal_atomic_percent": {"Ge": 5.0, "S": 17.0, "Se": 78.0}, "method": "A learned potential (a NEP) cooled 6 melts of about 100 atoms (starting temperature 1200 K) at 0.7 K/ps, under 0.3 GPa, and another, PET-MAD, annealed them. r²SCAN+rVV10 then relaxed each glass's atoms and volume at 0 K. The melts were cooled under a load, which was chosen to bring six trial glasses near their measured densities. So fast a quench leaves more disorder than a real glass has, and the composition may really crystallise or unmix. VASP then calculated the cells in r²SCAN+rVV10 at one k-point, without spin. A cell counts as relaxed if no force is over 0.15 eV/Å. A learned potential proposes how the ions follow a strain or a field, and directions in which it slides are pinned. That can leave one cell's modulus a fifth too high. The moduli are Voigt's averages, an upper bound. Neighbours are counted within 0.4 Å of the sum of their covalent radii but not across four-membered rings, and their means are over the atoms. The mean bond length averages each kind of bond's median. The formation energy is from the elements' crystals and molecules, whose runs had their own cutoff and k-meshes, with no correction. The electrons' responses are plain r²SCAN's. The spectrum is of independent electrons on a finer mesh, with the empty bands raised by HSE06's shift. Tauc's line is fitted where α is 100,000 to 400,000 per cm. The index is at 1550 nm, from that spectrum alone. The index leaves out the defects' absorption, below the Tauc gap or under 0.25 eV in r²SCAN. A nearly gapless cell's index can be a fifth from the others'.", "check_against_measurements": {"summary": "Against measurements on chalcogenide films and glasses, this method's mean error, and its root-mean-square error in a change, were: density 3% low and 4% (32 cases, and 1 with no value); Young's modulus 14% low and 20% (32 cases); index 7% high and 11% (18 cases); dielectric constant κ 4% high and 24% (8 cases, and 2 with no value); Tauc gap 22% low and 29% (27 cases). Over amorphous materials of all sorts, they were 1% high and 2% for 50 bond lengths, and 1% high and 13% for 53 coordination numbers. Between like materials the Tauc gap did no better than predicting no change. There were too few cases to judge dielectric constant κ. No formation energy or thermal conductivity was compared.", "properties": {"density": {"bar": "met", "least_change_taken_as_resolved": "10%"}, "Young's modulus": {"bar": "missed, with an error in a change of 20%, against a bar of 13% and 44% for predicting no change", "least_change_taken_as_resolved": "22%"}, "refractive index": {"bar": "missed, with an error in a change of 11%, against a bar of 3.5% and 22% for predicting no change", "least_change_taken_as_resolved": "13%"}, "mean bond length": {"bar": "missed, with an error in a change of 2.7% among films, against a bar of 2% and 22% for predicting no change", "least_change_taken_as_resolved": "4%"}, "mean coordination number": {"bar": "missed, with an error in a change of 13% (15% among films), against a bar of 10% and 69% for predicting no change", "least_change_taken_as_resolved": "17%"}}, "failed": {"Tauc gap, between like materials": "an error in a change of 29%, against a bar of 9% and 24% for predicting no change"}}, "remarks": ["Tauc's line is fitted to the cells' mean r²SCAN spectrum of independent electrons, raised by that much, where α is 100,000 to 400,000 cm⁻¹."], "density_g_per_cm3": {"mean": 3.871, "standard_error": 0.023, "cells": 6}, "youngs_modulus_gpa": {"mean": 11.46, "standard_error": 0.35, "cells": 6}, "refractive_index": {"mean": 2.48, "standard_error": 0.019, "cells": 4}, "static_dielectric_constant": {"mean": 7.339, "standard_error": 0.142, "cells": 4}, "tauc_gap_ev": {"mean": 1.726, "standard_error": 0.04, "cells": 4}, "mean_coordination": {"mean": 2.097, "standard_error": 0.003, "cells": 6}, "mean_bond_length_angstrom": {"mean": 2.316, "standard_error": 0.001, "cells": 6}, "formation_energy_ev_per_atom": {"mean": 0.047, "standard_error": 0.002, "cells": 6}, "reuss_lower_bound_on_youngs_modulus_gpa": 10.324, "neighbours": {"Ge": {"S": {"number": 1.367, "median_distance_angstrom": 2.258}, "Se": {"number": 2.633, "median_distance_angstrom": 2.386}}, "S": {"Ge": {"number": 0.402, "median_distance_angstrom": 2.258}, "S": {"number": 0.176, "median_distance_angstrom": 2.038}, "Se": {"number": 1.412, "median_distance_angstrom": 2.211}}, "Se": {"Ge": {"number": 0.169, "median_distance_angstrom": 2.386}, "S": {"number": 0.308, "median_distance_angstrom": 2.211}, "Se": {"number": 1.521, "median_distance_angstrom": 2.357}}}, "spectrum": {"note": "Near and below the gap it includes the defect states that so fast a quench leaves.", "photon_energy_ev": [0.7, 1.2, 1.7, 2.2, 2.7, 3.2, 3.7, 4.2, 4.7], "epsilon_2": [0.0, 0.223, 0.111, 1.104, 3.852, 6.029, 7.056, 7.17, 6.377]}, "notes_on_the_results": {"remarks": ["HSE06's highest filled and lowest empty levels at Γ, which may be a defect's, lie 1.91, 1.88, 0.90, 1.95 eV apart in the cells. It puts the six levels on each side of the gap 0.64 eV further apart, on average, than r²SCAN does.", "The cells' own indices are 2.534, 2.457, 2.454, 2.476, and those cells' mean density is 3.862 g/cm³."]}, "run_times": ["melt and quench on a learned NEP in LAMMPS, and an anneal on PET-MAD-S 1.6, 6 runs (100 atoms): 1,018 to 1,081 s each on 4 vCPUs (AMD EPYC).", "r²SCAN+rVV10 relaxation in VASP, 6 runs (100 atoms): 785 to 3,427 s each on 16 vCPUs (AMD EPYC, Intel Xeon).", "r²SCAN response to a field in VASP, 4 runs (100 atoms): 1,822 to 4,208 s each on 16 vCPUs (AMD EPYC).", "r²SCAN+rVV10 force constants in VASP, 4 runs (100 atoms): 643 to 1,033 s each on 16 vCPUs (AMD EPYC).", "r²SCAN+rVV10 elastic constants in VASP, 6 runs (100 atoms): 953 to 1,639 s each on 16 vCPUs (AMD EPYC).", "HSE06 levels in VASP, 4 runs (100 atoms): 178 to 354 s each on 16 vCPUs (AMD EPYC, Intel Xeon).", "r²SCAN optical spectrum in VASP, 4 runs (100 atoms): 814 to 1,018 s each on 16 vCPUs (AMD EPYC)."]}